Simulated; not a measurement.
{"formula": "NpCl3", "space_group": "P6_3/m", "property": "phonon spectrum", "method": {"name": "harmonic phonons by finite displacements in r²SCAN+rVV10", "program": "The DFT code for the forces and phonopy 4.13 for the interpolation, with our own scripts for the force constants and sums", "known_error": "Our tests against measurement had no spectrum whose electrons changed their state."}, "notes": ["The vibrations are calculated without spin–orbit coupling, which can shift them with such heavy atoms.", "We haven't tested the vibrations of any compound of Np, Pu, Am or Cm against measurement.", "The remaining notes are on the crystal's structure and ground state.", "A partly filled 5f shell has several states in r²SCAN, and a calculation can end in one that is up to 0.1 eV per atom above the lowest, with another gap and another ranking of the magnetic orders.", "The ground state's moments on neptunium are the spins alone, without the orbital moments that spin–orbit coupling brings. The real moments on neptunium, and their order, may be quite different, or they may vanish.", "r²SCAN puts the filled 5f levels of neptunium too high and the empty ones too low, so the real gap may be much wider than r²SCAN's, as it was by 1.5 to 2 eV in our tests of three dioxides.", "With spin–orbit coupling a gap in r²SCAN+rVV10 is usually too narrow, so it needn't be nearer the real one than the gap without.", "r²SCAN+rVV10 can choose the wrong magnetic order, or give one to a crystal that really has none."], "caution": "Some of these results are doubtful; see the notes after them.", "structure": {"cell": {"a": 7.391, "c": 4.268}, "sites": [["Np", "2c", "1/3", "2/3", 0.25], ["Cl", "6h", 0.386, 0.0849, 0.25]], "relaxed_in": "r²SCAN+rVV10", "starting_structure": "a measured one from the Crystallography Open Database"}, "values": {"has_imaginary_modes": null, "highest_frequency_cm-1": null, "mean_frequency_cm-1": null, "zero_point_energy_meV_per_atom": null, "vibrational_entropy_J_per_K_mol_atoms": null, "isochoric_heat_capacity_J_per_K_mol_atoms": null}, "ground_state": {"method": "r²SCAN+rVV10", "program": "dft", "energy_above_hull_meV_per_atom": 0, "magnetic_order": "antiferromagnetic"}, "notes_on_the_results": {"notes": ["The spectrum isn't settled, since shifts of the atoms by about 0.003 Å changed the energy or the moments by more than harmonic forces allow.", "So the following numbers, which the forces give all the same, don't count as values. They may be far off, and show neither that the crystal is stable nor that it would distort. They were found by frozen waves at 4 distinct wavevectors, interpolated by phonopy from a superlattice that is at least 8 Å across. Its magnetic state has less symmetry than its space group, as has any distortion that comes with it, which can split modes, and where it makes two kinds of one named point, the softer is listed. The lowest mode is 259i cm⁻¹ at Γ.", "At Γ the optical modes are at 259i, 69, 87 (×2), 148 (×2), 169 (×2), 174 (×2), 183, 185, 192 (×2), 203 (×2), 213, 221 (×2), 222 and 321 cm⁻¹. That is without the field of a longitudinal wave, with which the highest is 334 cm⁻¹. No mode elsewhere is higher.", "On the zone's boundary, where a wave doubles the cell, the lowest mode at each point is 56i cm⁻¹ at M, 33 cm⁻¹ at L and 63 cm⁻¹ at A.", "With every imaginary mode, which is 2.2% of all, taken as a real one of the same size, the sums over the zone give a mean frequency of 156 cm⁻¹, a zero-point energy of 29.1 meV per atom, and at 298 K an entropy of 36.1 and a heat capacity of 23.6 J/(K·mol of atoms).", "The remaining notes are on the crystal's structure and ground state.", "In its magnetic order, a distortion shifts atoms by up to 0.03 Å, which is averaged out in the structure that is given."]}, "run_times": {"this_property": ["r²SCAN+rVV10 single point, 37 runs (spin-polarised): from 86 s (16 atoms, 72 k-points) to 62 min (32 atoms, 36 k-points) on 16 vCPUs, summing to 9.2 h.", "PBEsol+U single point, 4 runs (16 atoms, spin-polarised): from 11 s (18 k-points, light settings) to 43 s (3×3×3 k-mesh) on 4 vCPUs (AMD EPYC), summing to 87 s.", "PBEsol+U single point, 2 runs (16 atoms, spin-polarised): 28 s (5×5×5 k-mesh) and 31 s (3×3×3 k-mesh) on 16 vCPUs.", "PBEsol+U search for the lowest filling of the orbitals, 2 runs (16 atoms, 9 k-points, spin-polarised, light settings): 9 to 80 s each on 4 vCPUs (AMD EPYC).", "PBEsol+U relaxation (16 atoms, 3×3×3 k-mesh, spin-polarised, 6 steps): 31 s on 16 vCPUs (AMD EPYC).", "PBEsol+U single point with band energies, 2 runs (16 atoms, 5×5×5 k-mesh, spin-polarised): 22 s (bands at 31 k-points) and 25 s (bands at 48 k-points) on 16 vCPUs (AMD EPYC).", "PBEsol+U DFPT permittivity and Born charges with their ground state (16 atoms, 3×3×3 k-mesh, 4×4×4 k-mesh for the field's response in a reduced basis, spin-polarised): 3.4 min on 16 vCPUs (AMD EPYC).", "phonopy, phonon spectrum and thermal properties from given force constants (8 atoms): 3 s on 4 vCPUs (AMD EPYC).", "Together these used 150 vCPU-hours."]}}